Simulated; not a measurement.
{"formula": "Na2HgGeS4", "space_group": "I-4", "property": "orbital make-up of the electronic states", "method": {"name": "r²SCAN+rVV10, with Löwdin's projections of the states", "program": "our DFT code", "known_error": "In our tests on 61 crystals, our DFT code and VASP agreed within 0.05 eV on a centre and 1 point on a share nine times in ten, but another choice of orbitals often changes a share by 10 to 60% of itself, and typically moves a centre by 0.1 eV, or by 0.3 for an early metal's d and 0.7 for a metal's p."}, "notes": ["Our DFT code projects the states on free atoms' orbitals, made orthogonal by Löwdin's method, and our own script averages over energy, so counts and shares are approximate.", "A shell's centre is the mean energy of the middle 80% of its filled states, over all its element's atoms, and its marks are the means around their 10% and 90% points. Its count includes its share of the bonds, so a formally empty shell has one too.", "Energies are from the valence-band top, and states are counted down to −17 eV. A shell may have gaps between its marks, so its centre is a mean and needn't be a level. Weight in a distant band can pull a mark far out, and the centre too.", "The shares of the highest filled and the lowest empty state are means over any states that are degenerate with them. Those within 0.3 eV can differ, since a flatter band nearby can outweigh that state.", "These states are calculated without spin–orbit coupling, which would split Hg 5d.", "The remaining notes are on the crystal's structure and ground state.", "The gap in r²SCAN+rVV10 is typically 20 to 30% too narrow, by our tests."], "caution": "Some of these results are doubtful; see the notes after them.", "values": {"filled_shells": {"Hg 5d": {"electrons_per_atom": 9.9, "centre_eV": -5.87, "lower_mark_eV": -6.4, "upper_mark_eV": -4.2}, "Ge 4s": {"electrons_per_atom": 1.2, "centre_eV": -9.92, "lower_mark_eV": -13.6, "upper_mark_eV": -6.0}, "Ge 4p": {"electrons_per_atom": 2.2, "centre_eV": null, "lower_mark_eV": null, "upper_mark_eV": -2.5}, "S 3p": {"electrons_per_atom": 4.9, "centre_eV": -1.77, "lower_mark_eV": -5.0, "upper_mark_eV": -0.3}}, "shares_within_0.3_eV_of_the_valence_band_top_percent": {"S 3p": 90, "Hg 5d": 7, "the rest": 3}, "shares_within_0.3_eV_of_the_conduction_band_bottom_percent": {"S 3p": 25, "Ge 4s": 9, "the rest": 66}, "shares_of_the_highest_filled_state_percent": {"S 3p": 92, "Hg 5d": 6, "the rest": 2}, "shares_of_the_lowest_empty_state_percent": {"S 3p": 20, "Ge 4s": 8, "the rest": 72}}, "structure": {"cell": {"a": 6.429, "c": 9.467}, "sites": [["Na", "2a", 0, 0, 0], ["Na", "2c", 0, 0.5, 0.25], ["Hg", "2b", 0, 0, 0.5], ["Ge", "2d", 0, 0.5, 0.75], ["S", "8g", 0.2008, 0.2819, 0.6304]], "relaxed_in": "r²SCAN+rVV10", "starting_structure": "a calculated one, made by putting other elements into a structure from the Materials Project or the Crystallography Open Database and relaxing it with the learned potential PET-OMat"}, "ground_state": {"method": "r²SCAN+rVV10", "program": "our DFT code", "energy_above_hull_meV_per_atom": 31, "magnetic_order": "none"}, "notes_on_the_results": {"notes": ["Part of Ge 4p lies far down, among the s bands, which pull its lower mark down to −12.1 eV, and can pull its centre too, which comes out at −6.02 eV, so neither is given as a value.", "The rest of the states lies in shells that aren't named, such as most elements' outer s, or in no orbital, as between the atoms. At the conduction-band bottom it is so large that the named shells are a poor description. Most metals' empty p shells aren't projected on, so their neighbours' counts and shares take in part of that weight.", "The remaining notes are on the crystal's structure and ground state.", "The crystal's relaxation began in space group C2 with 8 atoms in the primitive cell, and ended within 0.03 Å of the higher symmetry of space group I-4."]}, "run_times": {"this_property": ["Our DFT code, r²SCAN+rVV10 single point with density of states (8 atoms, 6×6×6 k-mesh, 12×12×12 k-mesh for the density of states): 35 s on 16 vCPUs (AMD EPYC)."]}}